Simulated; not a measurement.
{"material": "amorphous Ta₆₁Y₂₁Si₁₈ oxide", "family": "amorphous high-κ oxides", "design": {"base": "Ta", "second": "Si", "second_percent": 18, "third": "Y", "third_percent": 21, "fourth": null, "fourth_percent": 0, "nitrogen": 0}, "nominal_atomic_percent": {"O": 68.75, "Si": 5.62, "Ta": 19.06, "Y": 6.56}, "method": "One cell of this glass, which learned potentials quenched from the melt and DFT then relaxed. One cell's values scatter about the glass's. Springs kept the hot anions from pairing. So fast a quench leaves more disorder than a real glass has, and the composition may really crystallise or unmix. VASP then calculated the cells in r²SCAN+rVV10 at one k-point, without spin. A cell counts as relaxed if no force is over 0.15 eV/Å. A learned potential proposes how the ions follow a strain or a field, and directions in which it slides are pinned. That can leave one cell's modulus a fifth too high. The moduli are Voigt's averages, an upper bound. Neighbours are counted within 1.32 times the cation's usual distance to its three nearest anions, and their means are over the cations. The mean bond length averages each kind of bond's median. The formation energy is from the elements' crystals and molecules, whose runs had their own cutoff and k-meshes, with no correction. The electrons' responses are plain r²SCAN's. The spectrum is of independent electrons on a finer mesh, with the empty bands raised by HSE06's shift. Tauc's line is fitted where α is 30,000 to 200,000 per cm, and no gap is given where it ends well below the cells' lowest transitions. The index is at 633 nm, from ε∞ in a finite field, with that spectrum's dispersion.", "check_against_measurements": {"summary": "Against measurements on dense films and bulk glasses of oxides and oxynitrides, this method's mean error, and its root-mean-square error in a change, were: density 1% low and 5% (45 cases); Young's modulus 18% low and 21% (29 cases); index 1% high and 3% (34 cases); dielectric constant κ 3% low and 37% (76 cases); Tauc gap 13% low and 23% (31 cases, and 1 with no value). Over amorphous materials of all sorts, they were 1% high and 2% for 50 bond lengths, and 1% high and 13% for 53 coordination numbers. No formation energy or thermal conductivity was compared.", "properties": {"density": {"bar": "met", "least_change_taken_as_resolved": "12%"}, "Young's modulus": {"bar": "missed, with an error in a change of 21% (23% among films), against a bar of 11% and 64% for predicting no change", "least_change_taken_as_resolved": "26%"}, "refractive index": {"bar": "missed, with an error in a change of 4.1% among films, against a bar of 3.5% and 19% for predicting no change", "least_change_taken_as_resolved": "7%"}, "dielectric constant κ": {"bar": "missed, with an error in a change of 37% (45% among films), against a bar of 15% and 90% for predicting no change", "least_change_taken_as_resolved": "57%"}, "Tauc gap": {"bar": "missed, with an error in a change of 23%, against a bar of 9% and 39% for predicting no change", "least_change_taken_as_resolved": "26%"}, "mean bond length": {"bar": "missed, with an error in a change of 2.7% among films, against a bar of 2% and 22% for predicting no change", "least_change_taken_as_resolved": "4%"}, "mean coordination number": {"bar": "missed, with an error in a change of 13% (15% among films), against a bar of 10% and 69% for predicting no change", "least_change_taken_as_resolved": "17%"}}}, "atoms_in_the_cell": {"O": 71, "Si": 6, "Ta": 20, "Y": 6}, "density_g_per_cm3": 6.078, "youngs_modulus_gpa": 66.968, "mean_coordination": 5.375, "mean_bond_length_angstrom": 1.969, "formation_energy_ev_per_atom": -3.126, "static_dielectric_constant": 12.256, "refractive_index": 1.915, "tauc_gap_ev": 5.101, "bulk_modulus_gpa": 43.124, "shear_modulus_gpa": 26.977, "electronic_dielectric_constant": 3.546, "hse06_gap_between_levels_at_gamma_ev": 5.063, "failures": [], "structure_from_the_learned_potential": {"cubic_cell_side_angstrom": 11.414, "positions_angstrom": {"O": [[4.626, 8.192, 9.766], [6.661, 1.247, 2.27], [0.105, 10.883, 4.292], [5.616, 1.287, 6.577], [9.357, 8.311, 6.676], [7.779, 1.33, 8.303], [7.943, 6.026, 10.524], [3.09, 4.564, 8.591], [4.812, 0.036, 4.452], [7.097, 8.525, 10.403], [3.703, 11.119, 7.385], [0.831, 3.33, 4.999], [8.849, 9.49, 8.916], [2.534, 5.71, 4.611], [0.389, 5.849, 6.069], [9.986, 7.103, 9.224], [3.865, 10.641, 10.04], [7.889, 11.007, 3.896], [6.267, 10.703, 8.919], [4.023, 1.61, 9.093], [4.722, 4.527, 3.411], [9.016, 1.088, 2.081], [6.49, 6.41, 5.038], [4.264, 5.866, 10.903], [10.791, 3.867, 0.969], [4.957, 3.439, 0.839], [6.145, 9.148, 3.534], [10.151, 6.481, 0.846], [1.769, 7.815, 2.859], [0.514, 8.306, 4.865], [3.595, 9.49, 2.933], [10.494, 1.141, 9.338], [2.841, 10.069, 5.222], [1.159, 10.335, 2.089], [5.686, 10.068, 0.789], [7.876, 8.089, 1.608], [2.201, 6.997, 10.064], [8.453, 2.598, 10.96], [9.047, 5.384, 5.747], [2.619, 5.095, 1.098], [4.161, 7.759, 5.241], [9.377, 3.74, 8.705], [3.349, 8.181, 0.643], [8.472, 11.059, 11.047], [6.196, 5.862, 1.291], [11.152, 5.564, 3.141], [10.603, 1.568, 6.172], [0.628, 5.015, 10.179], [3.604, 1.01, 0.776], [10.759, 10.54, 7.91], [2.636, 3.051, 10.791], [9.703, 9.922, 2.328], [8.694, 5.035, 2.16], [3.341, 2.548, 6.277], [7.116, 3.682, 7.33], [0.702, 2.901, 8.101], [10.885, 0.327, 0.243], [4.37, 5.011, 6.293], [11.164, 9.373, 10.578], [7.353, 6.922, 7.683], [5.875, 3.336, 9.685], [5.956, 9.805, 6.299], [6.088, 1.086, 11.119], [1.667, 0.332, 8.942], [1.529, 0.692, 6.321], [2.452, 1.1, 4.093], [8.437, 10.8, 6.63], [11.386, 1.59, 2.875], [8.174, 2.212, 4.475], [4.238, 6.856, 2.715], [8.652, 7.961, 4.297]], "Si": [[7.934, 1.121, 3.359], [3.265, 0.153, 8.874], [10.328, 5.123, 1.802], [9.432, 9.751, 7.368], [3.259, 8.039, 2.239], [3.642, 7.359, 10.683]], "Ta": [[7.657, 3.027, 9.041], [0.829, 6.453, 4.424], [5.566, 9.727, 10.407], [4.358, 2.137, 10.988], [7.926, 6.323, 0.988], [4.613, 5.926, 4.738], [0.304, 1.135, 7.775], [1.483, 9.656, 3.942], [7.773, 1.145, 0.493], [3.502, 0.763, 5.755], [2.481, 4.859, 10.337], [8.134, 6.906, 5.884], [6.71, 11.356, 7.26], [4.413, 5.063, 1.6], [8.091, 9.229, 3.123], [8.198, 7.48, 9.259], [10.981, 11.339, 2.052], [4.825, 9.458, 4.85], [0.652, 1.558, 4.652], [10.136, 10.744, 10.027]], "Y": [[1.95, 4.37, 6.6], [9.022, 3.233, 6.165], [10.809, 3.172, 10.339], [4.899, 3.329, 7.643], [4.732, 11.383, 2.206], [0.069, 7.208, 10.676]]}}, "structure_relaxed_by_dft": {"cubic_cell_side_angstrom": 11.424, "positions_angstrom": {"O": [[4.672, 8.235, 9.762], [6.643, 1.315, 2.278], [0.13, 10.903, 4.317], [5.604, 1.276, 6.547], [9.148, 8.255, 6.986], [7.763, 1.308, 8.307], [8.02, 6.036, 10.4], [3.125, 4.544, 8.591], [4.804, 11.418, 4.457], [7.162, 8.446, 10.413], [3.74, 11.106, 7.404], [0.803, 3.349, 5.049], [8.878, 9.58, 9.028], [2.492, 5.685, 4.554], [0.358, 5.848, 6.068], [10.067, 7.131, 9.24], [3.951, 10.659, 10.081], [7.785, 11.046, 3.905], [6.334, 10.654, 8.906], [4.046, 1.603, 9.097], [4.762, 4.524, 3.361], [9.007, 1.091, 2.121], [6.426, 6.397, 5.001], [4.284, 5.888, 10.857], [10.77, 3.901, 0.931], [5.012, 3.467, 0.789], [6.104, 9.127, 3.542], [10.161, 6.529, 0.796], [1.732, 7.795, 2.82], [0.494, 8.285, 4.852], [3.556, 9.477, 2.94], [10.546, 1.141, 9.379], [2.831, 10.077, 5.226], [1.142, 10.339, 2.101], [5.759, 10.053, 0.827], [7.925, 8.136, 1.656], [2.237, 7.021, 10.007], [8.465, 2.598, 10.944], [9.02, 5.377, 5.688], [2.666, 5.117, 1.049], [4.099, 7.737, 5.243], [9.412, 3.699, 8.641], [3.35, 8.179, 0.617], [8.487, 11.074, 11.119], [6.19, 5.98, 1.172], [11.06, 5.579, 3.123], [10.636, 1.542, 6.204], [0.661, 5.038, 10.17], [3.639, 1.035, 0.811], [10.791, 10.545, 7.919], [2.66, 3.048, 10.791], [9.708, 9.953, 2.452], [8.621, 5.092, 2.016], [3.325, 2.544, 6.319], [7.13, 3.665, 7.317], [0.734, 2.879, 8.114], [10.891, 0.327, 0.312], [4.326, 4.989, 6.261], [11.216, 9.4, 10.61], [7.295, 6.732, 7.701], [5.893, 3.32, 9.681], [5.961, 9.775, 6.308], [6.102, 1.05, 11.124], [1.706, 0.302, 8.972], [1.559, 0.666, 6.342], [2.475, 1.149, 4.124], [8.453, 10.79, 6.642], [11.371, 1.621, 2.936], [8.175, 2.222, 4.513], [4.221, 6.86, 2.701], [8.617, 8.087, 4.481]], "Si": [[7.899, 1.154, 3.38], [3.311, 0.128, 8.903], [10.268, 5.16, 1.749], [9.424, 9.784, 7.46], [3.232, 8.034, 2.215], [3.668, 7.387, 10.647]], "Ta": [[7.674, 3.019, 9.034], [0.773, 6.429, 4.4], [5.662, 9.722, 10.439], [4.389, 2.133, 10.992], [7.933, 6.434, 0.837], [4.541, 5.907, 4.695], [0.34, 1.098, 7.802], [1.481, 9.636, 3.938], [7.781, 1.171, 0.516], [3.528, 0.767, 5.778], [2.517, 4.863, 10.342], [8.024, 6.851, 5.903], [6.71, 11.35, 7.242], [4.477, 5.098, 1.549], [8.06, 9.254, 3.184], [8.287, 7.53, 9.12], [10.971, 11.359, 2.134], [4.799, 9.433, 4.87], [0.667, 1.567, 4.695], [10.172, 10.787, 10.117]], "Y": [[1.944, 4.387, 6.63], [9.071, 3.251, 6.186], [10.832, 3.221, 10.307], [4.913, 3.341, 7.64], [4.757, 11.377, 2.22], [0.137, 7.249, 10.692]]}}, "run_times": ["melt and quench on the learned potential PET-MAD-S 1.6 (with VASP's single points, to correct its pressure), 6 runs (99 to 103 atoms): 4,385 to 7,618 s each on 4 vCPUs (AMD EPYC, Intel Xeon).", "r²SCAN+rVV10 relaxation in VASP, 6 runs (99 to 103 atoms): 303 to 666 s each on 16 vCPUs (AMD EPYC, Intel Xeon).", "r²SCAN response to a field in VASP, 4 runs (99 to 103 atoms): 1,424 to 4,825 s each on 16 vCPUs (AMD EPYC, Intel Xeon).", "r²SCAN+rVV10 force constants in VASP, 4 runs (99 to 103 atoms): 772 to 1,101 s each on 16 vCPUs (AMD EPYC).", "r²SCAN+rVV10 elastic constants in VASP, 5 runs (99 to 103 atoms): 817 to 1,251 s each on 16 vCPUs (AMD EPYC).", "HSE06 levels in VASP, 4 runs (99 to 103 atoms): 309 to 2,126 s each on 16 vCPUs (AMD EPYC).", "r²SCAN optical spectrum in VASP, 4 runs (99 to 103 atoms): 732 to 1,178 s each on 16 vCPUs (AMD EPYC, Intel Xeon).", "r²SCAN+rVV10 elastic constants in VASP, with no result: 1,690 s on 16 vCPUs (AMD EPYC)."]}